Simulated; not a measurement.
{"formula": "NiGeIrO6", "space_group": "P-31c", "property": "Mössbauer parameters", "of": {"nucleus": "193Ir"}, "method": {"name": "r²SCAN", "program": "dft", "known_error": "These runs use the DFT code's usual PAW data, as the ground state did."}, "notes": ["The hyperfine field rests on the calculated magnetic order, leaves out its orbital and dipolar parts, which can be as large, and isn't given as a value. It has hardly been tested at this nucleus, and may be several times off.", "Spin–orbit coupling is left out, which can move the gradients at and beside Ir. In our tests it moved some heavy elements' by next to nothing, and Bi's in Bi₂Se₃ by over half.", "The gradients are those of the magnetic state, whose order, uneven filling of the orbitals or slight distortion can give a site a gradient or an asymmetry that the structure's symmetry forbids.", "The gradient at Ir depends on how its open d shell is filled, which spin–orbit coupling, left out here, can change. In our tests on four salts of Fe with nearly degenerate d orbitals, the splittings were mostly 1.6 to 3 times too large.", "The remaining notes are on the crystal's structure and ground state.", "The magnetic orders were compared without spin–orbit coupling, which is strong on Ir, and can change which is lowest.", "r²SCAN+U can choose the wrong magnetic order, or give one to a crystal that really has none."], "caution": "The crystal's structure or ground state is in some doubt; see the notes after the results.", "values": {"sites": {"Ir": {"isomer_shift_mm_per_s": 0.65, "quadrupole_splitting_mm_per_s": 1.23, "Vzz_1e21_V_per_m2": 7.98, "asymmetry": 0.02, "Vzz_axis": "at 55° to its shortest bond (to O)", "contact_hyperfine_field_T": null}}}, "structure": {"cell": {"a": 4.97, "c": 8.664}, "sites": [["Ni", "2b", 0, 0, 0], ["Ge", "2c", "1/3", "2/3", 0.25], ["Ir", "2d", "2/3", "1/3", 0.25], ["O", "12i", 0.0059, 0.3547, 0.1323]], "relaxed_in": "r²SCAN+U (U = 2.4 eV on Ni)", "starting_structure": "a calculated one from the Alexandria database"}, "ground_state": {"method": "r²SCAN+U", "program": "dft", "energy_above_hull_meV_per_atom": 89, "magnetic_order": "antiferromagnetic"}, "notes_on_the_results": {"notes": ["The parameters are for atoms at rest. Velocities are for the γ ray of 73 keV. They are calculated without the U, on the structure and in the magnetic order that r²SCAN+U gave. The splitting has the sign of eQVzz, for the ground level's tabulated quadrupole moment Q of +751 mb (Stone, IAEA, INDC(NDS)-0833, 2021).", "At Ir the calculation gives a contact hyperfine field of size 65.6 T.", "By Löwdin's projections in the DFT code, Ir's d orbitals hold 6.62 electrons, and dxy + dx²−y² − (dxz + dyz)/2 − dz² is −0.06, with z along the axis of Vzz. These counts move charge from anions to cations, so they compare only between sites with like neighbours, and to about 0.03 electron. A positive imbalance makes Vzz more positive, but uneven p orbitals, which aren't counted, often outweigh it.", "The isomer shift is against Ir metal, from the density at the nucleus by a straight line that is fitted to the measured shifts of 7 sites. So few sites make the known error itself unsure, and five of them are complex ions, which we calculated in salts of our own choice.", "The remaining notes are on the crystal's structure and ground state.", "The electrons with a U may settle in several states, and this is the lowest that a search found in this cell.", "The ground state's band edges weren't searched for again with spin–orbit coupling, so its gap with that may be too wide.", "The crystal has moments on Ir, which has no U, and in our tests on such compounds the gap in r²SCAN+U was typically a third of HSE06's."]}, "run_times": {"this_property": ["r²SCAN single point with electric field gradients (36 atoms, 108 k-points, spin-polarised): 34 s on 16 vCPUs (Intel Xeon).", "r²SCAN single point, 3 runs (36 atoms, spin-polarised): from 26 s (24 k-points) to 89 s (108 k-points) on 16 vCPUs (AMD EPYC), summing to 3.3 min.", "Together these used 62 vCPU-minutes."]}}